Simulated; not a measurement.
{"formula": "Ag7ZnGa2Sn2", "space_group": "Cmmm", "property": "Bader charges", "method": {"name": "r²SCAN, with Bader's analysis of the density", "program": "our DFT code", "known_error": "In our tests on over 100 crystals, our DFT code's and VASP's mean charges of an element differed by 0.01 e in the median, and by about 0.3 e at most, in perchlorates, where our DFT code's match a calculation with all the electrons."}, "notes": ["A Bader charge is not an oxidation state: in a salt it's usually smaller, and in an alloy it also counts how the atoms share the space.", "Our own script averages the atoms' charges, and gives any maximum of the density on a bond between two like atoms of a non-metal or metalloid to those atoms.", "Electrons between the atoms, as in an electride, count as an atom's unless the density has a maximum there.", "The values leave out spin–orbit coupling.", "The remaining notes are on the crystal's structure and ground state.", "r²SCAN puts grey tin, the reference for Sn, about 0.1 eV per atom too far below white tin, the metal (against the real difference in Mehl et al., arXiv:2010.07168). So a metal's formation energy can be about 0.1 eV too high for each Sn atom, as our fit to measured intermetallics also finds, with a wide scatter. That changes its energy above the hull only where elemental Sn is a competing phase."], "values": {"mean_charges_e": {"Ag": -0.12, "Zn": 0.33, "Ga": 0.08, "Sn": 0.16}, "mean_basin_volumes_Å3": {"Ag": 18.6, "Zn": 14.1, "Ga": 17.6, "Sn": 22.2}}, "structure": {"cell": {"a": 5.846, "b": 5.872, "c": 13.072}, "sites": [["Ag", "2a", 0, 0, 0], ["Ag", "4h", 0.2396, 0, 0.5], ["Ag", "8m", 0.25, 0.25, 0.1504], ["Zn", "2b", 0.5, 0, 0], ["Ga", "4k", 0, 0, 0.3147], ["Sn", "4l", 0, 0.5, 0.3161]], "relaxed_in": "r²SCAN", "starting_structure": "a calculated one from the Alexandria database"}, "ground_state": {"method": "r²SCAN", "program": "our DFT code", "energy_above_hull_meV_per_atom": 101, "magnetic_order": "none"}, "notes_on_the_results": {"notes": ["The remaining notes are on the crystal's structure and ground state.", "The crystal's relaxation began in space group C2/m with 12 atoms in the primitive cell, and ended within 0.03 Å of the higher symmetry of space group Cmmm."]}, "run_times": {"this_property": ["Our DFT code, r²SCAN single point with Bader charges (12 atoms, 392 k-points): 12 s on 16 vCPUs (AMD EPYC)."]}}